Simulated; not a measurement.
{"formula": "Fr3FeCl5", "space_group": "I4/mcm", "property": "orbital make-up of the electronic states", "method": {"name": "r²SCAN+U+rVV10 (U = 2.5 eV on Fe), with Löwdin's projections of the states", "program": "our DFT code", "known_error": "In our tests on eleven compounds of Cr to Ni, VASP's U, which acts on other orbitals than our DFT code's, gave the d states 1 to 9 points more of the valence edge, in one made the lowest empty state another band's, and moved the d states' centre up by up to 0.4 eV and the anion's p down by up to 0.6 in the five where those were compared, while another choice of orbitals often changes a share by 10 to 60% of itself."}, "notes": ["Our DFT code projects the states on free atoms' orbitals, made orthogonal by Löwdin's method, and our own script averages over energy, so counts and shares are approximate.", "A shell's centre is the mean energy of the middle 80% of its filled states, over all its element's atoms, and its marks are the means around their 10% and 90% points. Its count includes its share of the bonds, so a formally empty shell has one too.", "Energies are from the valence-band top, and states are counted down to −12 eV, or −17 for Cl 3p. A shell may have gaps between its marks, so its centre is a mean and needn't be a level. Weight in a distant band can pull a mark far out, and the centre too.", "The U lowers the filled states of the shell that it acts on and raises the empty ones, so these figures depend on its size.", "The shares of the highest filled and the lowest empty state are means over any states that are degenerate with them. Those within 0.3 eV can differ, since a flatter band nearby can outweigh that state.", "The rest of the states lies in shells that aren't named, such as most elements' outer s, or in no orbital, as between the atoms. Most metals' empty p shells aren't projected on, so their neighbours' counts and shares take in part of that weight.", "The values leave out spin–orbit coupling.", "The remaining notes are on the crystal's structure and ground state.", "Nearly all the compounds of Fr from which the hull is built are copies of like elements' compounds, so a missing competing phase is likelier than usual.", "In our tests on five chlorides and bromides, the gap in r²SCAN with a U was up to 1.5 eV too narrow.", "r²SCAN+U+rVV10 can choose the wrong magnetic order, or give one to a crystal that really has none."], "caution": "The crystal's structure or ground state is in some doubt; see the notes after the results.", "structure": {"cell": {"a": 9.229, "c": 14.924}, "sites": [["Fr", "4a", 0, 0, 0.25], ["Fr", "8h", 0.1618, 0.6618, 0], ["Fe", "4b", 0, 0.5, 0.25], ["Cl", "4c", 0, 0, 0], ["Cl", "16l", 0.1417, 0.6417, 0.3428]], "relaxed_in": "r²SCAN+U+rVV10 (U = 2.5 eV on Fe)", "starting_structure": "a guess, made by putting other elements into another crystal's structure, with its cell estimated from like compounds, by learned potentials and a fit to DFT's volumes"}, "values": {"filled_shells": {"Fe 3d": {"electrons_per_atom": 6.2, "centre_eV": -3.63, "lower_mark_eV": -5.2, "upper_mark_eV": -0.5}, "Cl 3p": {"electrons_per_atom": 5.7, "centre_eV": -2.24, "lower_mark_eV": -4.0, "upper_mark_eV": -1.1}}, "shares_within_0.3_eV_of_the_valence_band_top_percent": {"Fe 3d": 77, "Cl 3p": 21, "the rest": 1}, "shares_within_0.3_eV_of_the_conduction_band_bottom_percent": {"Fe 3d": 91, "Cl 3p": 5, "the rest": 4}, "shares_of_the_highest_filled_state_percent": {"Fe 3d": 75, "Cl 3p": 24, "the rest": 1}, "shares_of_the_lowest_empty_state_percent": {"Fe 3d": 91, "Cl 3p": 4, "the rest": 5}, "other_spins_edge_below_the_valence_band_top_eV": 0.86, "other_spins_edge_above_the_conduction_band_bottom_eV": 0.88, "top_and_bottom_have_opposite_spins": false}, "ground_state": {"method": "r²SCAN+U+rVV10", "program": "our DFT code", "energy_above_hull_meV_per_atom": 15, "magnetic_order": "ferromagnetic", "kind_of_order_is_decided_in_this_method": false}, "notes_on_the_results": {"notes": ["The remaining notes are on the crystal's structure and ground state.", "The magnetic order is undecided, since the lowest states are too close to rank with confidence.", "The gap depends on the order: in r²SCAN+U+rVV10 and on the same k-points, another state, with opposed spins and no net moment, has a gap that is 0.06 eV wider.", "The electrons with a U may settle in several states, and this is the lowest that a search found in this cell."]}, "run_times": {"this_property": ["Our DFT code, r²SCAN+U+rVV10 single point with density of states (18 atoms, 4×4×4 k-mesh, 8×8×8 k-mesh for the density of states, spin-polarised): 2.0 min on 16 vCPUs (Intel Xeon)."]}}